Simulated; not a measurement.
{"formula": "HoAuAl", "space_group": "Pnma", "property": "orbital make-up of the electronic states", "method": {"name": "r²SCAN, with Löwdin's projections of the states", "program": "our DFT code", "known_error": "In our tests on 61 crystals, our DFT code and VASP agreed within 0.05 eV on a centre and 1 point on a share nine times in ten, but another choice of orbitals often changes a share by 10 to 60% of itself, and typically moves a centre by 0.1 eV, or by 0.3 for an early metal's d and 0.7 for a metal's p."}, "notes": ["Our DFT code projects the states on free atoms' orbitals, made orthogonal by Löwdin's method, and our own script averages over energy, so counts and shares are approximate.", "A shell's centre is the mean energy of the middle 80% of its filled states, over all its element's atoms, and its marks are the means around their 10% and 90% points. Its count includes its share of the bonds, so a formally empty shell has one too.", "Energies are from the Fermi level, and states are counted down to −12 eV, or −17 for Ho 5d and Al 3p. A shell may have gaps between its marks, so its centre is a mean and needn't be a level. Weight in a distant band can pull a mark far out, and the centre too.", "Densities of states are of both spins, and are converged to about 5%, except beside narrow peaks and in dips. Those at the Fermi level are averaged over about 0.1 eV, so beside a steep edge they take in its tail.", "The rest of the states lies in shells that aren't named, such as most elements' outer s, or in no orbital, as between the atoms. Most metals' empty p shells aren't projected on, so their neighbours' counts and shares take in part of that weight.", "The d shell of Ho is wide enough to take in part of the neighbours' states, so its weight in the filled states and at the Fermi level can be too high.", "These states are calculated without spin–orbit coupling, which would split Au 5d.", "The remaining notes are on the crystal's structure and ground state.", "Ho is calculated as trivalent, with its 4f electrons held in the core, so their moment and levels are left out. Its PAW file is pslibrary's, regenerated with an added f projector that was set by agreement with VASP.", "The ground state's values with spin–orbit coupling are our DFT code's without it, plus the changes that VASP finds in r²SCAN, since our DFT code can't add it with our PAW files that hold 4f electrons in the core."], "values": {"filled_shells": {"Ho 5d": {"electrons_per_atom": 2.1, "centre_eV": -2.57, "lower_mark_eV": -6.4, "upper_mark_eV": -0.3}, "Au 5d": {"electrons_per_atom": 9.5, "centre_eV": -5.51, "lower_mark_eV": -6.3, "upper_mark_eV": -4.6}, "Al 3p": {"electrons_per_atom": 2.5, "centre_eV": -2.78, "lower_mark_eV": -6.5, "upper_mark_eV": -0.5}}, "states_at_the_fermi_level_per_eV_per_atom": 0.49, "mean_states_per_eV_per_atom_in_ranges_from_the_fermi_level": {"−1.5 to 0 eV": 0.57, "−0.3 to 0 eV": 0.49, "0 to 0.3 eV": 0.42, "0 to 1.5 eV": 0.51}, "shares_at_the_fermi_level_percent": {"Ho 5d": 52, "Al 3p": 28, "Au 5d": 6, "the rest": 15}, "states_at_the_fermi_level_per_eV_per_atom_of_its_element": {"Ho 5d": 0.76, "Au 5d": 0.081, "Al 3p": 0.41}}, "structure": {"cell": {"a": 7.147, "b": 4.422, "c": 7.732}, "sites": [["Ho", "4c", 0.0084, 0.25, 0.1977], ["Au", "4c", 0.2858, 0.25, 0.9052], ["Al", "4c", 0.1727, 0.25, 0.5782]], "relaxed_in": "r²SCAN", "starting_structure": "a calculated one from the Materials Project"}, "ground_state": {"method": "r²SCAN", "program": "our DFT code", "energy_above_hull_meV_per_atom": 0, "magnetic_order_without_4f_moments": "none"}, "notes_on_the_results": {"notes": ["Within 1.5 eV of the Fermi level the density of states, per eV and atom and averaged over about 0.1 eV, is highest (0.96) at +1.00 eV. It stays above half of that from +0.78 to +1.33 eV. Within 1.5 eV of the Fermi level it is lowest (0.32) at +0.65 eV."]}, "run_times": {"this_property": ["Our DFT code, r²SCAN single point with density of states (12 atoms, 200 k-points, 1,215-point k-mesh for the density of states): 32 s on 16 vCPUs (AMD EPYC)."]}}